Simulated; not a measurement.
{"formula": "NbCrMn4", "space_group": "F-43m", "property": "magnetic ordering temperature, exchange couplings and magnons", "method": {"name": "r²SCAN linear response, with a classical Monte Carlo", "program": "The DFT code and UppASD 6.0.2"}, "notes": ["The spins are turned slightly, with all the electrons free to relax, and the energy is mapped on E = −Σ J e·e over pairs of unit vectors, so a positive J favours parallel spins.", "The model leaves out anisotropy, which can hold a collinear order against a small gain.", "The Curie–Weiss temperature is much rougher than an ordering temperature, and can have the wrong sign where couplings compete.", "A coupling's neighbours are the number of such pairs that an atom of its first site has, on average.", "The remaining notes are on the crystal's structure and ground state.", "r²SCAN puts the magnetic metals Cr, Fe and Co too low in energy beside many of their compounds, so one that has been made can seem unstable, most of all where that element is among its competing phases.", "r²SCAN can give a metal moments that are too large, or that the real one lacks, and can choose the wrong order."], "caution": "Some of these results are doubtful; see the notes after them.", "values": {"neel_temperature_K": null, "mean_field_temperature_K": null, "curie_weiss_temperature_K": -1820, "model_keeps_the_order": false, "magnon_bandwidth_meV": null, "mean_spins_with_what_they_induce_μB": {"Cr": 3.2, "Mn": 2.5}, "chief_couplings": [{"pair": "Mn–Mn", "distance_Å": 2.44, "neighbours": 2, "spins": "opposed", "J_meV": -144.7}, {"pair": "Mn–Mn", "distance_Å": 2.44, "neighbours": 1, "spins": "parallel", "J_meV": -108.3}, {"pair": "Mn–Mn", "distance_Å": 2.48, "neighbours": 1, "spins": "parallel", "J_meV": -117.9}, {"pair": "Mn–Mn", "distance_Å": 2.48, "neighbours": 2, "spins": "parallel", "J_meV": 18.7}, {"pair": "Mn–Mn", "distance_Å": 4.92, "neighbours": 2, "spins": "parallel", "J_meV": 37.9}, {"pair": "Mn–Mn", "distance_Å": 4.92, "neighbours": 6, "spins": "67% opposed", "J_meV": -7.8}, {"pair": "Mn–Mn", "distance_Å": 4.92, "neighbours": 4, "spins": "opposed", "J_meV": 6.0}, {"pair": "Cr–Mn", "distance_Å": 2.89, "neighbours": 4, "spins": "parallel", "J_meV": -37.3}, {"pair": "Cr–Mn", "distance_Å": 2.89, "neighbours": 8, "spins": "opposed", "J_meV": -16.8}, {"pair": "Cr–Mn", "distance_Å": 4.51, "neighbours": 4, "spins": "parallel", "J_meV": -25.7}, {"pair": "Cr–Mn", "distance_Å": 4.53, "neighbours": 8, "spins": "opposed", "J_meV": -11.6}, {"pair": "Cr–Mn", "distance_Å": 4.53, "neighbours": 4, "spins": "parallel", "J_meV": -5.1}, {"pair": "Cr–Cr", "distance_Å": 4.92, "neighbours": 8, "spins": "opposed", "J_meV": -15.4}, {"pair": "Cr–Cr", "distance_Å": 4.92, "neighbours": 4, "spins": "parallel", "J_meV": -2.5}]}, "structure": {"cell": {"a": 6.964}, "sites": [["Nb", "4a", 0, 0, 0], ["Cr", "4c", 0.25, 0.25, 0.25], ["Mn", "16e", 0.6241, 0.6241, 0.6241]], "relaxed_in": "r²SCAN", "starting_structure": "a calculated one from the Alexandria database"}, "ground_state": {"method": "r²SCAN", "program": "dft", "energy_above_hull_meV_per_atom": 145, "magnetic_order": "antiferromagnetic"}, "notes_on_the_results": {"notes": ["In this calculation it is a metal.", "All of one atom's couplings add up to: Cr +142, Mn +145 meV. In such a sum each counts as positive where it favours this order. The model fades them out between 12 and 24 Å, and each sum is of the faded ones, though the chief couplings are given whole. Couplings that aren't listed change these sums markedly. Pairs that the crystal's symmetry relates have different couplings in this order, which no Heisenberg model on a rigid lattice would give. One cause may be that the order strains the cell, so that the pairs' lengths differ from those listed by up to 0.06 Å. The couplings are therefore averaged, and then add up to: Cr +181, Mn +46.5 meV. In the model, parallel spins lie 276 meV per spin above this order, with the structure held.", "Cooled in UppASD, the model ends in a spiral or canted state, 61 meV per spin below this order. That gain is 62.6% of the cooled state's energy. In that state the Mn–Mn pairs at 2.44 Å that are parallel in this order have a mean cosine of −0.97, and the Mn–Mn pairs at 2.44 Å that are opposed in this order have a mean cosine of −0.02. That is for the averaged couplings. With those that were calculated, a small turn lowers this order's energy markedly, so a canted state or another order may lie lower.", "In a classical Monte Carlo (UppASD) the cooled state orders at 173 K, against 862 K in mean field. Since that state isn't the collinear order that was calculated, neither of its temperatures is given as a value. Couplings from small turns may not hold so far from the calculated order, so they suggest only that turning some spins would lower it.", "The response is on a k-mesh of 500 points, with a smearing of 0.1 eV.", "A metal's distant couplings converge slowly. In our test on 142 metals of up to 16 atoms, by the force theorem, a k-mesh 1.5 times as fine, with the couplings faded out by 36 Å, changed the mean-field temperature by a median 1%. It changed those stiffnesses and magnon speeds that we would give as values by a median 3%, and one in ten by over 14%, and it reversed the order's stability against small turns in 9 of the metals.", "The remaining notes are on the crystal's structure and ground state.", "In its magnetic order, a distortion shifts atoms by up to 0.05 Å, which is averaged out in the structure that is given."]}, "run_times": {"this_property": ["r²SCAN single point (12 atoms, 96 k-points, spin-polarised, light settings): 28 s on 4 vCPUs (Intel Xeon).", "r²SCAN single point with exchange couplings (12 atoms, 500 k-points, spin-polarised): 51 min on 16 vCPUs (Intel Xeon).", "UppASD, classical Heisenberg Monte Carlo temperature scan with the model's ground state (10 spins and 17,098 couplings per cell, supercells of some thousands of spins): 15 min on 4 vCPUs (Intel Xeon).", "Together these used 15 vCPU-hours."]}}